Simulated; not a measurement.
{"formula": "Li2CrV(PO4)2(OH)2", "space_group": "P-1", "property": "magnetocrystalline anisotropy and orbital moments", "method": {"name": "r²SCAN with spin–orbit coupling, in the projected form, by second variation, without the spins' canting", "program": "dft", "known_error": "Our tests hardly cover such a crystal, and so don't give its error. r²SCAN has no unique form for spins that can tilt. On 60 random magnets with small cells, in the DFT code but with older PAW data and coarser k-meshes, the spin–orbit part in its multicollinear form, which we trust less, differed from the projected form's by a median of 21%, and had the other sign for 6."}, "notes": ["These values belong to the calculated collinear order, which may well not be the real one, and another order would have others.", "The anisotropy is for 0 K, and includes the dipolar energy. We haven't tested the orbital moments against measurements.", "The remaining notes are on the crystal's structure and ground state.", "In our tests on oxides, the gap in r²SCAN with a U missed measured ones by 0.5 eV on average, and was about as often too wide as too narrow.", "r²SCAN+U can choose the wrong magnetic order, or give one to a crystal that really has none."], "caution": "Some of these results are doubtful; see the notes after them.", "values": {"anisotropy_constant_MJ_per_m3": 0.036, "anisotropy_energy_meV_per_magnetic_atom": 0.019, "easy_axis": "[−0.92 0.11 1]", "hard_axis": "[0.93 1 0.62]", "direction_is_clear_of_the_known_error": false, "spin_magnetisation_T": 0.34, "orbital_moments_μB": {"spins along [−0.92 0.11 1]": {"Cr": -0.026, "V": -0.032}, "spins along [−0.98 1 −0.50]": {"Cr": -0.024, "V": -0.035}}}, "structure": {"cell": {"a": 5.113, "b": 5.315, "c": 7.248, "alpha": 106.4, "beta": 109.02, "gamma": 97.6}, "sites": [["Li", "2i", 0.2557, 0.6064, 0.6761], ["Cr", "1a", 0, 0, 0], ["V", "1b", 0, 0, 0.5], ["H", "2i", 0.3576, 0.0656, 0.8478], ["P", "2i", 0.321, 0.6351, 0.2672], ["O", "2i", 0.1115, 0.6574, 0.3819], ["O", "2i", 0.1606, 0.9555, 0.7792], ["O", "2i", 0.2637, 0.7869, 0.113], ["O", "2i", 0.3085, 0.3363, 0.1617], ["O", "2i", 0.3717, 0.2503, 0.571]], "relaxed_in": "r²SCAN+U (U = 1 eV on Cr and 1 eV on V)", "starting_structure": "a calculated one from the Materials Project"}, "ground_state": {"method": "r²SCAN+U", "program": "dft", "energy_above_hull_meV_per_atom": 2, "magnetic_order": "ferromagnetic", "kind_of_order_is_decided_in_this_method": false}, "notes_on_the_results": {"notes": ["These values may be far off, even in sign, since it is an insulator whose V has 2 of one spin's d orbitals, and none of the other's, over 80% full.", "Spin–orbit coupling is added to the collinear state by second variation. In r²SCAN the spin moments within atomic spheres are Cr 2.46, V 1.54 μB. This calculation leaves out the U, so its moments and gap differ from the ground state's. The magnetic atoms are taken to be those of Cr and V. Without spin–orbit coupling, and on a rough k-mesh, the gap is about 1.1 eV.", "The easiest direction comes out as [−0.92 0.11 1]. Spins along [−0.98 1 −0.50] cost 0.0193 meV per magnetic atom more, and along [0.93 1 0.62], the hardest, 0.0844. The barrier between the first two is K = 0.0358 MJ/m³. K is less than semilocal functionals usually miss by in an insulator, so which direction is easier isn't settled.", "In meV per magnetic atom, the energy along [−0.98 1 −0.50] less that along [−0.92 0.11 1] is made of +0.0124 from spin–orbit coupling in second variation and +0.0069 from the dipolar fields between the atoms (without a sample's shape). Half the change in each element's spin–orbit energy is Li +0.0000, Cr +0.0108, V +0.0011, H +0.0000, P +0.0003, O +0.0004. That splits what two elements cause together equally between them, and would add up to the first part if second order were exact.", "Orbital moments are means over a site's atoms, projected on orthogonalised (Löwdin) atomic orbitals, in second variation, and positive where parallel to the atom's spin.", "The anisotropy field 2|K|/M would be 0.267 T and the hardness 0.63, but no field, magnetic hardness or energy product is given as a value, since K's sign isn't settled.", "The dipolar part is summed over the spin density of the run without spin–orbit coupling. It leaves out each atom's field on itself, taking an atom to be all the points that lie nearest to it. With touching spheres as the atoms, it would be +0.0081 meV per magnetic atom, in place of +0.0069.", "In its projected form, r²SCAN sees the spin density only along the direction that is being tested, so a tilt of the spins away from that direction has no exchange field. Symmetry lets the spins cant when they lie along some of these directions. The projected form leaves out the energy of that canting, which can exceed the whole anisotropy, and reverse its sign. Second variation in the multicollinear form, which includes canting but can also give an ion a false anisotropy, above all one of spin ½, would make the whole energy along [−0.98 1 −0.50] less that along [−0.92 0.11 1] +0.0179 meV per magnetic atom, in place of +0.0193.", "The finest k-mesh has 480 points, with a smearing of 0.05 eV. The directions are compared by their free energies at that smearing. The PAW data and the cutoff, of 594 eV, are the defaults of the DFT code.", "The remaining notes are on the crystal's structure and ground state.", "The magnetic order is undecided, since the lowest states are too close to rank with confidence."]}, "run_times": {"this_property": ["r²SCAN single point (18 atoms, 60 k-points, spin-polarised): 50 s on 4 vCPUs (Intel Xeon).", "NumPy and SciPy, dipolar sum over the spin density: 16 s on 4 vCPUs (Intel Xeon).", "r²SCAN single point with force-theorem magnetic anisotropy, continued from the converged state, 2 runs (18 atoms, 60 k-points, 480-point k-mesh for the non-self-consistent bands, spin-polarised): 4.2 to 5.0 min each on 4 vCPUs (Intel Xeon).", "Together these used 41 vCPU-minutes."]}}